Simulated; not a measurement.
{"formula": "Ni4AlGe", "space_group": "Pmc2_1", "property": "relaxed structure and formation energy", "method": {"name": "r²SCAN", "program": "dft", "known_error": "On alloys and other crystals with few anions or none in our tests, it missed measured formation enthalpies by 0.05 eV per atom and volumes by 1.5% on average. Its competing phases and elements may have used any of our builds. Put on one zero, their energies agreed within 0.13 meV per atom in nine of ten, but about one magnetic run in fifty ended in another state."}, "notes": ["A learned potential took the relaxation's first steps, and DFT finished it. No distortion of lower symmetry was looked for, except any that an order of spins or orbitals brings, so the crystal may be unstable against one.", "The hull is built from a list of measured and predicted phases of these elements, in the same method. Most of those were relaxed by a learned potential and then loosely by DFT, which in a few left the potential's cell as it was.", "In our tests the cohesive energies of 22 transition metals missed by 0.4 eV per atom on average, and a compound carries its elements' errors in proportion.", "The states at the Fermi level are averaged over about 0.1 eV.", "A label such as Ni1 counts that element's sites, in the structure's order.", "The formation energy is relative to ferromagnetic fcc Ni, fcc Al and diamond Ge.", "Our list of phases has no other structure of this formula, so none was compared.", "The relaxed crystal is itself among the listed phases, one from the Materials Project."], "values": {"formation_energy_eV_per_atom": -0.39, "energy_above_hull_meV_per_atom": 0, "cohesive_energy_eV_per_atom": 4.74, "band_gap_eV": 0.0, "states_at_fermi_level_per_eV_per_atom": 0.35, "unenhanced_sommerfeld_coefficient_mJ_per_K2_per_mol_of_atoms": 0.82, "density_g_per_cm3": 8.17, "volume_Å3_per_atom": 11.33, "magnetic_order": "none", "dimensions_of_bonding": 3, "is_polar": true, "nearest_neighbours_Å": {"Ni–Ge": 2.35, "Ni–Al": 2.39}, "neighbours": {"Ni1": "4 Ge (2 at 2.38 and 2 at 2.65 Å), 1 Al at 2.47 Å and 8 Ni at 2.52 to 2.83 Å", "Ni2": "2 Ge at 2.35 Å, 3 Al (2 at 2.39 and 1 at 2.61 Å) and 8 Ni at 2.56 to 2.83 Å", "Ni3": "3 Ge (1 at 2.38, 1 at 2.41 and 1 at 2.60 Å), 2 Al at 2.42 Å and 7 Ni (1 at 2.53, 2 at 2.59 and 4 at 2.65 Å)", "Ni4": "4 Al (2 at 2.43 and 2 at 2.53 Å), 1 Ge at 2.46 Å and 7 Ni at 2.50 to 2.67 Å", "Al": "10 Ni at 2.39 to 2.61 Å", "Ge": "10 Ni at 2.35 to 2.65 Å"}, "shortest_distances_of_other_pairs_Å": {"Al–Ge": 3.02, "Al–Al": 3.22, "Ge–Ge": 3.32}, "lowest_mixture_of_other_formulas": [{"formula": "Ni5Al3", "space_group": "Cmmm", "share_of_atoms": 0.444, "formation_energy_eV_per_atom": -0.559, "structure_is_from": "the Materials Project"}, {"formula": "Ni3Ge", "space_group": "Pm-3m", "share_of_atoms": 0.333, "formation_energy_eV_per_atom": -0.244, "structure_is_from": "the Materials Project"}, {"formula": "Ni5Ge3", "space_group": "C2/c", "share_of_atoms": 0.222, "formation_energy_eV_per_atom": -0.27, "structure_is_from": "the Materials Project"}], "energy_above_that_mixture_meV_per_atom": 0}, "structure": {"cell": {"a": 3.76, "b": 7.288, "c": 4.96}, "sites": [["Ni", "2a", 0, 0.0312, 0], ["Ni", "2a", 0, 0.3131, 0.3928], ["Ni", "2b", 0.5, 0.1784, 0.7144], ["Ni", "2b", 0.5, 0.4797, 0.1256], ["Al", "2a", 0, 0.3589, 0.8706], ["Ge", "2b", 0.5, 0.1513, 0.2361]], "relaxed_in": "r²SCAN", "before_relaxation": {"source": "a calculated one from the Materials Project", "space_group": "Pmc2_1", "cell": {"a": 3.768, "b": 7.277, "c": 4.955}, "sites": [["Ni", "2a", 0, 0.0312, 0], ["Ni", "2a", 0, 0.312, 0.3882], ["Ni", "2b", 0.5, 0.1794, 0.7149], ["Ni", "2b", 0.5, 0.4785, 0.1204], ["Al", "2a", 0, 0.3599, 0.8661], ["Ge", "2b", 0.5, 0.1498, 0.2361]]}}, "notes_on_the_results": {"notes": ["No lower state came from starting with parallel spins."]}, "run_times": {"relaxation_and_ground_state": ["The learned potential PET-OMat, first guess at the structure, which DFT may not use (12 atoms): 13 s on 4 vCPUs (AMD EPYC).", "r²SCAN single point, 5 runs (12 atoms): from 17 s (240 k-points, light settings) to 46 s (630 k-points) on 4 vCPUs (AMD EPYC), summing to 2.5 min.", "r²SCAN relaxation (12 atoms, 280 k-points, 5 steps): 17 s on 16 vCPUs (AMD EPYC).", "r²SCAN single point with band energies (12 atoms, 320 k-points, bands at 294 k-points): 23 s on 16 vCPUs (AMD EPYC).", "Together these used 22 vCPU-minutes."]}}